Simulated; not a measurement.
{"formula": "Co2IrSb6", "space_group": "P-31m", "property": "Mössbauer parameters", "of": {"nucleus": "121Sb"}, "method": {"name": "r²SCAN", "program": "dft", "known_error": "In our tests its isomer shifts missed 16 measured ones by 0.5 mm/s on average, and its quadrupole couplings missed 83 measured ones of various elements, three of them Sb's, by 10% in the median."}, "notes": ["The parameters are for atoms at rest. Velocities are for the γ ray of 37.13 keV. The coupling is eQVzz, for the ground level's tabulated quadrupole moment Q of −543 mb (Stone, IAEA, INDC(NDS)-0833, 2021).", "The isomer shift is against InSb, from the density at the nucleus by a straight line that is fitted to the measured shifts of 16 sites. In our tests that line put InSb itself at +0.47 mm/s, and not at zero. How well it ranks similar crystals hasn't been tested.", "Spin–orbit coupling is left out, which can move the gradients at and beside Ir and Sb. In our tests it moved some heavy elements' by next to nothing, and Bi's in Bi₂Se₃ by over half.", "The remaining notes are on the crystal's structure and ground state.", "r²SCAN puts the magnetic metals Cr, Fe and Co too low in energy beside many of their compounds, so one that has been made can seem unstable, most of all where that element is among its competing phases."], "values": {"sites": {"Sb": {"isomer_shift_mm_per_s": -0.52, "quadrupole_coupling_mm_per_s": -11.6, "Vzz_1e21_V_per_m2": 26.5, "asymmetry": 0.25, "Vzz_axis": "at 76° to its shortest bond (to Co)"}}}, "structure": {"cell": {"a": 6.599, "c": 5.137}, "sites": [["Co", "2c", "1/3", "2/3", 0], ["Ir", "1b", 0, 0, 0.5], ["Sb", "6k", 0.3483, 0, 0.2496]], "relaxed_in": "r²SCAN", "starting_structure": "a calculated one from the Alexandria database"}, "ground_state": {"method": "r²SCAN", "program": "dft", "energy_above_hull_meV_per_atom": 139, "magnetic_order": "none"}, "notes_on_the_results": {"notes": ["By Löwdin's projections, Sb's valence shell holds 1.73 s and 3.27 p electrons, of which the p orbital along the axis of Vzz holds 0.98 electrons, and the two across it 1.14 each on average. These counts move charge from anions to cations, so they compare only between sites with like neighbours, and to about 0.03 electron. In our tests an imbalance of under 0.2 electron followed the gradient poorly. In a few test crystals an s electron was worth about −19 mm/s of shift, and a p electron +1."]}, "run_times": {"this_property": ["r²SCAN single point with electric field gradients, 2 runs (9 atoms): 19 s (1,300 k-points) and 34 s (2,058 k-points) on 16 vCPUs (Intel Xeon).", "r²SCAN single point (9 atoms, 640 k-points): 50 s on 4 vCPUs (Intel Xeon).", "Together these used 17 vCPU-minutes."]}}